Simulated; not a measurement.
{"formula": "KAgHfTe2Se", "space_group": "P2_1/m", "property": "point defect", "of": {"defect": "Sr on Ag's site"}, "method": {"name": "HSE06 supercell at one k-point, with the atoms held where r²SCAN+rVV10 left them after a search in PBEsol, and corrected for its size", "program": "VASP 6.6.1, with our DFT code for the band gap and the permittivities, and pydefect 0.10.1 for the correction"}, "notes": ["Only the nearest neighbours are listed, so longer bonds may be left out.", "A shallow level's depth isn't the hybrid's own, since the model takes its mass and permittivity from the study in r²SCAN.", "The remaining notes are on the crystal's structure and ground state.", "r²SCAN+rVV10 puts Cu's and Ag's filled d levels too high, so such a compound's gap is typically 0.6 to 1.1 eV too narrow, and can close."], "caution": "Some of these results are doubtful; see the notes after them.", "structure": {"cell": {"a": 8.557, "b": 4.096, "c": 10.297, "beta": 109.94}, "sites": [["K", "2e", 0.2404, 0.25, 0.2254], ["Ag", "2e", 0.4261, 0.25, 0.8989], ["Hf", "2e", 0.8219, 0.25, 0.3454], ["Te", "2e", 0.4067, 0.25, 0.6268], ["Te", "2e", 0.7803, 0.25, 0.0597], ["Se", "2e", 0.9594, 0.25, 0.627]], "relaxed_in": "r²SCAN+rVV10", "starting_structure": "a calculated one from the Open Quantum Materials Database"}, "values": {"host_band_gap_eV": 0.62, "stable_charges": [1, 0], "transition_levels": [{"charges": "+1/0", "above_valence_band_eV": 0.59, "below_conduction_band_eV": 0.03, "kind": "shallow donor"}]}, "ground_state": {"method": "r²SCAN+rVV10", "program": "our DFT code", "energy_above_hull_meV_per_atom": 0, "magnetic_order": "none"}, "notes_on_the_results": {"notes": ["Charges from +1 to −1 were calculated, in a supercell of 48 atoms whose images lie 10.9 Å apart. There, at one mean-value k-point, away from Γ, VASP relaxed ten defect structures with PBEsol, and then, with r²SCAN+rVV10, the best at each charge that the defect held. A relaxation stops, often at its first step in the second functional, once it is predicted to gain under 4 meV more in the first or 8 meV in the second, and that gain is counted. One that runs out of steps may have up to 50 meV left. The size correction (after Kumagai and Oba) uses a static permittivity of 9 to 25 by axis, from our DFT code's perturbation theory with r²SCAN. That functional gives this crystal a direct gap of only 0.35 eV, so the permittivity is a rough one, from a coarse k-mesh that avoids the points of high symmetry.", "VASP then ran HSE06 on two of the defect's structures and on the perfect cell, with the atoms held. Those are the states that were stable in r²SCAN or might become so, and the hybrid hasn't tested any other charge. The valence-band top is the perfect cell's highest level, moved by r²SCAN's step from its k-point to the true top, and the gap of 0.6 eV is HSE06's by our DFT code. These values leave out spin–orbit coupling, which narrows the ground state's gap by 0.04 eV.", "As the Fermi level rises through the gap, the defect's charge goes from +1 to 0. (+1/0) is shallow: no deeper state of its electron was found, and a hydrogen-like model with a calculated band mass of 0.52 free-electron masses binds it by roughly 0.033 eV. No negative state was found to be stable in the gap.", "Counting from the valence-band top, the study from r²SCAN+rVV10's energies, in the same gap, has (+1/0) shallow, about 0.033 eV from the conduction-band bottom by a hydrogen-like model.", "At a charge of +1, it has 4 Te at 3.03 Å, 2 Ag at 3.05 Å and 1 Hf at 3.69 Å, where Ag had 4 Te at 2.75 to 2.92 Å, 2 Ag at 2.89 Å and 1 Hf at 3.37 Å.", "At a charge of −1 the extra electrons spread widely from each of the search's usual starting structures that settled in PBEsol, whose conduction band lies too low. So four distorted starting structures were relaxed again at a k-point where that band lies 0.08 eV higher. None gave a settled structure with those electrons localised in the gap. A DX centre isn't ruled out."], "on_the_method": {"known_error": "Twenty donors' levels were 0.13 eV from measured ones on average, but the eight deeper than 0.1 eV were 0.3 off and the worst 1.2."}}, "run_times": {"this_property": ["Our DFT code, r²SCAN single point, 2 runs (12 atoms): 18 s (32 k-points) and 43 s (120 k-points) on 4 vCPUs (Intel Xeon).", "Our DFT code, r²SCAN single point with band energies, 2 runs (12 atoms, 72 k-points): 15 s (bands at 120 k-points) and 21 s (bands at 37 k-points) on 16 vCPUs.", "Our DFT code, r²SCAN single point with band energies (12 atoms, 70 k-points, bands at 4 k-points): 27 s on 4 vCPUs (Intel Xeon).", "Our DFT code, HSE06 single point with band energies, 2 runs (12 atoms, 48 k-points): 6.0 min (bands at 3 k-points) and 6.5 min (bands at 5 k-points) on 16 vCPUs (Intel Xeon).", "Our DFT code, HSE06 single point (12 atoms, 48 k-points): 2.9 min on 16 vCPUs (Intel Xeon).", "Our DFT code, r²SCAN DFPT permittivity and Born charges with their ground state (12 atoms, 30 k-points): 5.8 min on 16 vCPUs (Intel Xeon).", "Our DFT code, r²SCAN DFPT Γ-point phonons with their ground state (12 atoms, 30 k-points): 23 min on 16 vCPUs (Intel Xeon).", "pydefect, finite-size charge corrections, 10 runs: 2 to 3 s each on 4 vCPUs, summing to 21 s.", "Its runs, timed or not, include those on the perfect crystal, and the semilocal search for the defect's structures."]}}